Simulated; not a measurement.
{"formula": "Ca3La4O9", "space_group": "R3", "property": "electronic permittivity and Born charges", "method": {"name": "HSE06 perturbation theory, with the ions held, on the structure from r²SCAN", "program": "dft", "known_error": "In our tests of HSE06 on 19 crystals without moments, the electronic permittivity was typically 2% from the measured one, and at worst 35% too low."}, "notes": ["The indices and the reflectance, at normal incidence, hold well below the gap and above the vibrations, and the polarisability is by Clausius and Mossotti's relation. A single permittivity is a mean over directions, and the single index and the reflectance follow from the mean electronic permittivity. The principal indices are listed lowest first, and the birefringence is their spread.", "Tensors have x along a and y in the plane of a and b, and a Born tensor is that of the atom at its site's listed position, with a row for each direction of the field. An element's sites are numbered in the structure's order.", "The remaining notes are on the crystal's structure and ground state.", "The gap in r²SCAN is typically 20 to 30% too narrow, by our tests."], "caution": "Some of these results are doubtful; see the notes after them.", "values": {"electronic_permittivity": 3.58, "refractive_index": 1.89, "principal_refractive_indices": [1.881, 1.897, 1.897], "birefringence": 0.016, "reflectance_below_the_gap": 0.095, "electronic_polarisability_Å3_per_formula_unit": 30.8, "electronic_permittivity_tensor": [[3.6, 0, 0], [0, 3.6, 0], [0, 0, 3.54]], "born_charges_e": [{"site": "Ca1", "mean": 2.37, "tensor": [[2.45, 0.09, 0], [-0.09, 2.45, 0], [0, 0, 2.22]]}, {"site": "Ca2", "mean": 2.32, "tensor": [[2.5, -0.06, 0], [0.06, 2.5, 0], [0, 0, 1.96]]}, {"site": "Ca3", "mean": 2.31, "tensor": [[2.48, -0.06, 0], [0.06, 2.48, 0], [0, 0, 1.98]]}, {"site": "La1", "mean": 4.06, "tensor": [[3.79, -0.29, 0], [0.29, 3.79, 0], [0, 0, 4.59]]}, {"site": "La2", "mean": 3.8, "tensor": [[3.67, -0.17, 0], [0.17, 3.67, 0], [0, 0, 4.07]]}, {"site": "La3", "mean": 3.77, "tensor": [[4.07, 0.16, 0], [-0.16, 4.07, 0], [0, 0, 3.17]]}, {"site": "La4", "mean": 4.02, "tensor": [[4.06, 0.31, 0], [-0.31, 4.06, 0], [0, 0, 3.95]]}, {"site": "O1", "mean": -2.55, "tensor": [[-2.78, -0.5, 0.31], [-0.49, -2.43, 0.66], [0.23, 0.58, -2.44]]}, {"site": "O2", "mean": -2.51, "tensor": [[-2.16, -0.03, -0.19], [-0.04, -2.93, -0.81], [-0.18, -0.85, -2.44]]}, {"site": "O3", "mean": -2.49, "tensor": [[-2.7, 0.44, -0.49], [0.43, -2.34, 0.6], [-0.45, 0.57, -2.44]]}]}, "structure": {"cell": {"a": 6.029, "c": 26.612}, "sites": [["Ca", "3a", 0, 0, 0], ["Ca", "3a", 0, 0, 0.1808], ["Ca", "3a", 0, 0, 0.5635], ["La", "3a", 0, 0, 0.3064], ["La", "3a", 0, 0, 0.4365], ["La", "3a", 0, 0, 0.7376], ["La", "3a", 0, 0, 0.8722], ["O", "9b", 0.0229, 0.6668, 0.036], ["O", "9b", 0.0269, 0.3381, 0.9225], ["O", "9b", 0.0233, 0.6948, 0.4857]], "relaxed_in": "r²SCAN", "starting_structure": "a guess, made by putting other elements into a known structure and scaling its cell"}, "ground_state": {"method": "r²SCAN", "program": "dft", "energy_above_hull_meV_per_atom": 186, "magnetic_order": "none"}, "notes_on_the_results": {"notes": ["The structure's stability wasn't tested in HSE06. In r²SCAN a vibration at Γ is imaginary, at 83i cm⁻¹.", "The remaining notes are on the crystal's structure and ground state.", "The crystal's relaxation moved far from the starting structure."]}, "run_times": {"this_property": ["HSE06 single point (16 atoms, 16 k-points): 19 s on 16 vCPUs (AMD EPYC).", "HSE06 DFPT permittivity and Born charges with their ground state (16 atoms, 16 k-points): 4.3 min on 16 vCPUs (AMD EPYC).", "Together these used 74 vCPU-minutes."]}}